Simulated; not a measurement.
{"formula": "ErAgSn", "space_group": "P6_3mc", "property": "band gap", "method": {"name": "HSE06, without phonons or spin–orbit coupling", "program": "our DFT code", "known_error": "In our tests HSE06 closed several narrow gaps, of up to 0.3 eV, and an optical one of 0.75 eV. A zero can also be false where the real crystal has a lower symmetry."}, "notes": ["The remaining notes are on the crystal's structure and ground state.", "Er is calculated as trivalent, with its 4f electrons held in the core, so their moment and levels are left out. Its PAW file is pslibrary's, regenerated with an added f projector that was set by agreement with VASP.", "The ground state's values with spin–orbit coupling are our DFT code's without it, plus the changes that VASP finds in r²SCAN, since our DFT code can't add it with our PAW files that hold 4f electrons in the core."], "caution": "The crystal's structure or ground state is in some doubt; see the notes after the results.", "values": {"band_gap_eV": 0.0}, "structure": {"cell": {"a": 4.673, "c": 7.358}, "sites": [["Er", "2a", 0, 0, 0], ["Ag", "2b", "1/3", "2/3", 0.1802], ["Sn", "2b", "1/3", "2/3", 0.7794]], "relaxed_in": "r²SCAN", "starting_structure": "a calculated one from the Materials Project"}, "ground_state": {"method": "r²SCAN", "program": "our DFT code", "energy_above_hull_meV_per_atom": 0, "band_gap_eV": 0.0, "band_gap_with_spin_orbit_eV": 0.0, "magnetic_order_without_4f_moments": "none"}, "notes_on_the_results": {"notes": ["The remaining notes are on the crystal's structure and ground state.", "Learned potentials relaxed some other structures of this formula and put them higher, and DFT didn't calculate them, so one may still be lower."]}, "run_times": {"this_property": ["Our DFT code, HSE06 single point with band energies (6 atoms, 144 k-points, bands at 1 k-point): 37 s on 16 vCPUs (AMD EPYC)."]}}